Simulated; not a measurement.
{"formula": "ErSi2", "space_group": "P6/mmm", "property": "surface energy and work function", "of": {"face": "(0 0 0 1)", "terminations": ["Er, with 2 Si at 1.95 Å beneath it as cut", "2 Si, with Er at 1.95 Å beneath it as cut"]}, "method": {"name": "r²SCAN on a slab", "program": "our DFT code", "known_error": "In our r²SCAN tests, work functions were 0.2 eV too low on average and up to 0.7 (37 faces of 16 crystals), and five elements' mean surface energies within 21% of measurement; compounds' are untested."}, "notes": ["The surface stress is rough: in our test on one face of a metal, it went from 0.8 to 1.9 N/m with the mesh and the thickness.", "The cut breaks 42.2 Er–Si (3.05 Å) bonds per nm², for the two new faces together.", "The slab's two sides differ, so its energy and stress are their means, and any pair of numbers is in the order of the terminations.", "The slab is bare and stoichiometric. A learned potential (PET-OMat) chose its cut and starting positions, from which r²SCAN relaxed it, with its middle held. A reconstruction may have been missed, and no other thickness was tried.", "The remaining notes are on the crystal's structure and ground state.", "A real form can lie above another if it is made at high pressure or temperature. DFT can also misrank two forms, as r²SCAN puts rutile above anatase, and hcp Co above bcc.", "Er is calculated as trivalent, with its 4f electrons held in the core, so their moment and levels are left out. Its PAW file is pslibrary's, regenerated with an added f projector that was set by agreement with VASP."], "values": {"mean_surface_energy_J_per_m2": 1.39, "work_function_eV": [3.7, 4.44], "mean_tensile_surface_stress_averaged_over_directions_N_per_m": 1.9, "outer_atoms_move_out_from_slab_middle_A": [{"Er": -0.18}, {"Si": 0.14}]}, "structure": {"cell": {"a": 4.053, "c": 3.898}, "sites": [["Er", "1a", 0, 0, 0], ["Si", "2d", "1/3", "2/3", 0.5]], "relaxed_in": "r²SCAN", "starting_structure": "a calculated one from the Materials Project", "slab": {"atoms": 12, "thickness_A": 15.6, "surface_cell": {"a": 4.05, "b": 4.05, "gamma": 120.0}}}, "ground_state": {"method": "r²SCAN", "program": "our DFT code", "energy_above_hull_meV_per_atom": 110, "magnetic_order_without_4f_moments": "none"}, "notes_on_the_results": {"notes": ["Another cut of this face gives 1.17 J/m².", "The remaining notes are on the crystal's structure and ground state.", "Another structure of this formula, one from the Materials Project in space group I4_1/amd, lies 14 meV per atom below the crystal."]}, "run_times": {"this_property": ["The learned potential PET-OMat, first guess at the structure, which DFT may not use (3 atoms): 10 s on 4 vCPUs (AMD EPYC).", "The learned potential PET-OMat, screening and relaxations of candidate slabs, 3 runs (at most 112 atoms): from 25 s (1 face) to 1.7 min (12 faces) on 16 vCPUs (AMD EPYC), summing to 2.6 min.", "Our DFT code, r²SCAN relaxation in a fixed cell, 4 runs (cell with vacuum): from 10 s (12 atoms, 81 k-points, 3 steps) to 22 s (24 atoms, 54 k-points, 4 steps) on 16 vCPUs (AMD EPYC), summing to 63 s.", "Our DFT code, r²SCAN single point, 4 runs: from 7 s (6 atoms, 1,904 k-points) to 21 s (24 atoms, 112 k-points, cell with vacuum) on 16 vCPUs (AMD EPYC), summing to 56 s.", "Our DFT code, r²SCAN single point, 4 runs: from 7 s (3 atoms, 3,332 k-points) to 46 s (3 atoms, 4,900 k-points) on 4 vCPUs (AMD EPYC), summing to 1.7 min.", "Together these used 80 vCPU-minutes.", "These runs were for 4 cuts of its faces together."]}}